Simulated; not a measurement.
{"formula": "Co3FeO8", "space_group": "Cc", "property": "band gap and magnetic moments under pressure", "method": {"name": "r²SCAN+U (U = 2.3 eV on Co and 2.5 eV on Fe), from cells of slightly less and more volume with the shape and atoms relaxed, at 0 K", "program": "dft", "known_error": "In our tests of r²SCAN on nine mostly stiff crystals without moments, the gap's dE/d ln V was on average 1.0 eV from the measured one and its dE/dP 7 meV per GPa, though a soft crystal's error per GPa can be many times that, and those tests say nothing of a magnet's slopes."}, "notes": ["The remaining notes are on the crystal's structure and ground state.", "In our tests on oxides, the gap in r²SCAN with a U missed measured ones by 0.5 eV on average, and was about as often too wide as too narrow.", "r²SCAN+U can choose the wrong magnetic order, or give one to a crystal that really has none.", "With a U, an order of the d orbitals can distort a crystal far more than it really does."], "caution": "The crystal's structure or ground state is in some doubt; see the notes after the results.", "values": {"gap_slope_with_pressure_meV_per_GPa": 15.3, "gap_slope_with_log_volume_eV": -1.94, "least_direct_gap_slope_with_log_volume_eV": -1.59, "log_moment_slope_with_log_volume": 0.86, "hydrostatic_bulk_modulus_GPa": 127}, "structure": {"cell": {"a": 5.55, "b": 9.666, "c": 8.779, "beta": 91.7}, "sites": [["Co", "4a", 0, 0.0824, 0], ["Co", "4a", 0.0044, 0.4148, 0.4942], ["Co", "4a", 0.2461, 0.1673, 0.4991], ["Fe", "4a", 0.2505, 0.332, 0.2163], ["O", "4a", 0.0135, 0.0798, 0.6069], ["O", "4a", 0.0206, 0.2561, 0.3776], ["O", "4a", 0.2483, 0.0009, 0.8911], ["O", "4a", 0.2495, 0.3347, 0.6073], ["O", "4a", 0.2488, 0.4814, 0.3752], ["O", "4a", 0.2515, 0.1613, 0.1065], ["O", "4a", 0.4653, 0.261, 0.3759], ["O", "4a", 0.4979, 0.0842, 0.6044]], "relaxed_in": "r²SCAN+U (U = 2.3 eV on Co and 2.5 eV on Fe)", "starting_structure": "a calculated one from the Materials Project"}, "ground_state": {"method": "r²SCAN+U", "program": "dft", "energy_above_hull_meV_per_atom": 206, "band_gap_eV": 0.19, "magnetic_order": "ferrimagnetic", "kind_of_order_is_decided_in_this_method": false}, "notes_on_the_results": {"notes": ["With 1% less and more volume (steps of 0.01 in ln V), and the shape and atoms relaxed, in the same magnetic order, the pressure changes by +1.31 and −1.24 GPa, which is a bulk modulus of 127 GPa. Each 1% of volume changes a by 0.21%, b by 0.23% and c by 0.56%, and the angles too.", "The r²SCAN+U gap changes by +20 meV when squeezed and by −19 meV when stretched, so dE/d ln V is −1.94 eV and dE/dP is 15.3 meV per GPa.", "The least direct gap changes by +14 meV when squeezed and by −18 meV when stretched, so its dE/d ln V is −1.59 eV and its dE/dP is 12.5 meV per GPa.", "The integral of the spin density's size, which is 0.64 μB per atom, changes by −0.86% when squeezed and by +0.86% when stretched, so d ln m/d ln V is 0.86. The net moment doesn't change.", "The remaining notes are on the crystal's structure and ground state.", "The crystal's relaxation began in space group P6_3mc with 24 atoms in the primitive cell, and didn't keep that symmetry.", "The magnetic order is undecided, since the states that were compared may fill their orbitals differently."]}, "run_times": {"this_property": ["r²SCAN+U relaxation in a fixed cell, 7 runs (24 atoms, 180 k-points, spin-polarised): from 52 s (1 step) to 3.0 min (5 steps) on 16 vCPUs, summing to 13 min.", "r²SCAN+U single point with band energies, 3 runs (24 atoms, 180 k-points, spin-polarised): from 83 s to 2.2 min (both of those: bands at 163 k-points) on 16 vCPUs, summing to 5.6 min.", "Together these used 5.0 vCPU-hours."]}}